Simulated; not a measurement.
{"formula": "Ba3Zr2O7", "space_group": "I4/mmm", "property": "point defect", "of": {"defect": "K on Ba's site", "site": ["Ba", "4e", 0, 0, 0.186]}, "method": {"name": "r²SCAN supercell at one k-point, searched from several starting structures in PBEsol, corrected for its size, and set against HSE06's band edges", "program": "VASP 6.6.1, with our DFT code for the band edges and the permittivity, and pydefect 0.10.1 for the correction", "known_error": "Twenty-four acceptors' levels were 0.26 eV from measured ones on average, and mostly too deep, and localised holes were up to 0.8 eV too deep; formation energies were 0.5 eV off for Schottky and Frenkel pairs, nearly all in halides, and a like calculation of neutral oxygen vacancies was 0.8 eV off."}, "notes": ["Charges from +1 to −1 were calculated, in a supercell of 108 atoms whose images lie 12.6 Å apart. There, at one mean-value k-point, away from Γ, VASP relaxed eleven defect structures with PBEsol, and then, with r²SCAN, the best at each charge that the defect held. A relaxation stops, often at its first step in the second functional, once it is predicted to gain under 4 meV more in the first or 8 meV in the second, and that gain is counted. One that runs out of steps may have up to 50 meV left. The size correction (after Kumagai and Oba) uses a static permittivity of 24 to 45 by axis. Of two sites it is on the one that is lowest at a charge of −1, by 0.23 eV in PBEsol. Its other charges were started only there, and on another site its levels may differ.", "The remaining notes are on the crystal's structure and ground state.", "The gap in r²SCAN is typically 20 to 30% too narrow, by our tests."], "caution": "Some of these results are doubtful; see the notes after them.", "structure": {"cell": {"a": 4.204, "c": 21.853}, "sites": [["Ba", "2a", 0, 0, 0], ["Ba", "4e", 0, 0, 0.186], ["Zr", "4e", 0, 0, 0.4027], ["O", "2b", 0, 0, 0.5], ["O", "4e", 0, 0, 0.307], ["O", "8g", 0, 0.5, 0.0962]], "relaxed_in": "r²SCAN", "starting_structure": "a calculated one from the Materials Project"}, "values": {"host_band_gap_eV": 4.68, "stable_charges": [1, 0, -1], "transition_levels": [{"charges": "+1/0", "above_valence_band_eV": null, "below_conduction_band_eV": null}, {"charges": "0/-1", "above_valence_band_eV": 0.8, "below_conduction_band_eV": 3.89, "kind": "hole localised at the defect"}], "formation_energy_with_fermi_level_at_valence_band_top_eV": {"+1": 0.62, "0": 1.06, "-1": 1.86}, "formation_energy_with_fermi_level_in_mid_gap_eV": -0.48, "growth_for_these_energies": {"favours_the_defect": "most", "chemical_potentials_from_elements_at_0_K_eV": {"K": -1.44, "Ba": -4.6}, "in_equilibrium_with": ["O₂ gas at 1000 K and 1 bar", "solid Ba₄Zr₃O₁₀ from Alexandria", "solid K₄ZrO₄ from the Materials Project"]}, "unpaired_electrons": {"+1": 0, "0": 1, "-1": 0}, "capture_of_a_carrier": {"charge_before": 0, "captures": "electron", "zero_phonon_line_eV": 3.88, "relaxation_energy_eV": 1.11, "mean_phonon_energy_meV": 46, "huang_rhys_factor": 24.2, "classical_barrier_to_nonradiative_capture_eV": 1.74, "emission_peak_if_radiative_eV": 2.78, "emission_width_at_300_K_eV": 0.63}}, "ground_state": {"method": "r²SCAN", "program": "our DFT code", "energy_above_hull_meV_per_atom": 0, "magnetic_order": "none"}, "notes_on_the_results": {"notes": ["Aligned by the mean electrostatic potential, HSE06's valence-band top lies 0.72 eV below r²SCAN's, and its conduction-band bottom 0.28 eV above r²SCAN's, whose gap is 3.69 eV with the supercell's settings. Unless it is said below, a deep level stays put while those edges move, so its depth changes by that edge's shift.", "The level (+1/0) isn't settled, since if the localised hole comes out too deep, it comes out too near the valence band. The crossing (+1/−1) doesn't depend on that, and lies 0.62 eV above the valence-band top. At the level (0/−1) the hole is localised on a single O (one with 4 Ba, 1 K and 1 Zr neighbours). Its energy is taken from the orbital that it empties, in the distorted cell with that orbital filled, since r²SCAN would spread it out, and moves with the valence-band top from r²SCAN to HSE06.", "At a charge of −1, it has 9 O at 2.68 to 3.10 Å, where Ba had 9 O at 2.64 to 2.98 Å. At a charge of +1, it has 9 O at 2.86 to 3.15 Å and 2 Zr at 3.49 Å, where Ba had 9 O at 2.64 to 2.98 Å and 2 Zr at 3.55 Å, and one O atom has moved 1.1 Å off its site, and two O have formed a bond of 1.52 Å. At a charge of 0 the defect has the localised hole. 79% of its orbital is on one O, with 7% on another O nearby. The first O's bond to Zr, of 2.05 Å, lengthens by 0.20 Å, its bond to K, of 2.68 Å, hardly changes, and its 4 bonds to Ba, of 2.94 Å, lengthen by between 0.06 and 0.11 Å. Farther out, two O at 2.96 Å move most, by 0.20 Å.", "At a charge of 0 the defect can capture an electron from the conduction-band bottom, which frees 3.88 eV. The atoms then move, by 3.2 amu^½ Å in mass-weighted distance, and give 1.11 eV to phonons, so the emission peaks at 2.78 eV. Of that relaxation, 0.32 eV is the correction for the cell's size, mostly for the ions' polarisation beyond it. The motion and its forces are only those within the cell. By the forces that set off that motion, the phonons' mean energy is 46 meV, and so the Huang–Rhys factor is 24. That makes the band 0.53 eV wide at half its height in the cold, and 0.63 eV at 300 K. The two states' parabolas cross 1.7 eV up, which is the classical barrier to capture without light. Any error in HSE06's gap passes into these energies. Stiff modes rule the phonons' mean energy, so the Huang–Rhys factor is a lower bound. In our tests in GaN, this method's emission peaks were 0.15 to 0.9 eV too low.", "By this method a hole also traps itself in the perfect crystal, by 0.53 eV, so no more than the rest of its depth binds it to the defect.", "These numbers aren't settled, and are only for information. Counted from the valence-band top, the runs put the level (+1/0) at 0.44 eV.", "O₂ is taken as no richer than at 1000 K and 1 bar, and all else is at 0 K. With the Fermi level less than 2.83 eV below the conduction-band bottom its energy is below zero, so it would form until it had pushed the Fermi level back.", "The charge 0 is stable by only 0.18 eV, which is within this method's error, so it may not be stable at all. This K has no valence electron left to give once the defect's charge is −1, so at +1 the further holes are on the host's atoms. Only the nearest neighbours are listed, so longer bonds may be left out. HSE06 often makes so wide a gap too narrow, by a few tenths of an eV or, in the widest, by over 2 eV, so levels may lie further from one edge or both than is given, and one just inside the true gap may be missed. The edges' error also passes into the formation energies of charged states, and of those with a shallow or localised carrier."]}, "run_times": {"this_property": ["Our DFT code, r²SCAN single point (12 atoms, 64 k-points): 7 s on 4 vCPUs (Intel Xeon 6975P-C).", "Our DFT code, HSE06 single point with band energies (12 atoms, 25 k-points, bands at 5 k-points): 49 s on 16 vCPUs (AMD EPYC).", "Our DFT code, r²SCAN single point with band energies (12 atoms, 147 k-points, bands at 4 k-points): 11 s on 4 vCPUs (AMD EPYC).", "Our DFT code, r²SCAN DFPT Γ-point phonons, permittivity and Born charges with their ground state (12 atoms, 64 k-points, further k-points of its own for the field's response): 58 s on 4 vCPUs (AMD EPYC).", "pydefect, finite-size charge corrections, 18 runs: 2 to 6 s each on 4 vCPUs, summing to 53 s.", "Its runs, timed or not, include those on the perfect crystal, and any on an element, but not those behind its hull of competing phases."]}}